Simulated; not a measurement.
{"formula": "PdZn3Al12", "space_group": "P4/mmm", "property": "relaxed structure and formation energy", "method": {"name": "r²SCAN", "program": "dft", "known_error": "On alloys and other crystals with few anions or none in our tests, it missed measured formation enthalpies by 0.05 eV per atom and volumes by 1.5% on average. Its competing phases and elements may have used any of our builds. Put on one zero, their energies agreed within 0.13 meV per atom in nine of ten, but about one magnetic run in fifty ended in another state."}, "notes": ["A learned potential took the relaxation's first steps, and DFT finished it. No distortion of lower symmetry was looked for, except any that an order of spins or orbitals brings, so the crystal may be unstable against one.", "The hull is built from a list of measured and predicted phases of these elements, in the same method. Most of those were relaxed by a learned potential and then loosely by DFT, which in a few left the potential's cell as it was.", "In our tests the cohesive energies of 22 transition metals missed by 0.4 eV per atom on average, and a compound carries its elements' errors in proportion.", "The states at the Fermi level are averaged over about 0.1 eV.", "A label such as Zn1 counts that element's sites, in the structure's order.", "The formation energy is relative to fcc Pd (ferromagnetic in r²SCAN, unlike the real metal; the moments lower that metal by about 10 meV per Pd atom), hcp Zn and fcc Al.", "Our list of phases has no other structure of this formula, so none was compared."], "values": {"formation_energy_eV_per_atom": -0.063, "energy_above_hull_meV_per_atom": 68, "cohesive_energy_eV_per_atom": 3.29, "band_gap_eV": 0.0, "states_at_fermi_level_per_eV_per_atom": 0.34, "unenhanced_sommerfeld_coefficient_mJ_per_K2_per_mol_of_atoms": 0.8, "density_g_per_cm3": 4.18, "volume_Å3_per_atom": 15.53, "magnetic_order": "none", "dimensions_of_bonding": 3, "is_polar": false, "nearest_neighbours_Å": {"Al–Al": 2.76, "Pd–Al": 2.76, "Zn–Al": 2.79}, "neighbours": {"Pd": "12 Al (8 at 2.76 and 4 at 2.81 Å) [cuboctahedron]", "Zn1 and Zn2": "12 Al at 2.79 to 2.84 Å [cuboctahedron]", "Al1": "8 Al at 2.76 Å and 4 Pd at 2.81 Å [cuboctahedron]", "Al2, Al3 and Al5": "8 Al at 2.79 to 2.83 Å and 4 Zn at 2.79 to 2.81 Å [cuboctahedron]", "Al4": "2 Pd at 2.76 Å, 8 Al (2 at 2.76, 2 at 2.80 and 4 at 2.81 Å) and 2 Zn at 2.84 Å [cuboctahedron]"}, "shortest_distances_of_other_pairs_Å": {"Zn–Zn": 3.93, "Pd–Zn": 3.95, "Pd–Pd": 3.97}, "lowest_mixture_of_other_formulas": [{"formula": "Al", "share_of_atoms": 0.5}, {"formula": "PdZnAl4", "space_group": "I4_1/amd", "share_of_atoms": 0.375, "formation_energy_eV_per_atom": -0.348, "structure_is_by_analogy": true}, {"formula": "Zn", "share_of_atoms": 0.125}], "energy_above_that_mixture_meV_per_atom": 68}, "structure": {"cell": {"a": 3.972, "c": 15.751}, "sites": [["Pd", "1a", 0, 0, 0], ["Zn", "1b", 0, 0, 0.5], ["Zn", "2g", 0, 0, 0.2505], ["Al", "1c", 0.5, 0.5, 0], ["Al", "1d", 0.5, 0.5, 0.5], ["Al", "2h", 0.5, 0.5, 0.2473], ["Al", "4i", 0, 0.5, 0.1216], ["Al", "4i", 0, 0.5, 0.3752]], "relaxed_in": "r²SCAN", "before_relaxation": {"source": "a calculated one from the Alexandria database", "space_group": "P4/mmm", "cell": {"a": 4.056, "c": 15.629}, "sites": [["Pd", "1a", 0, 0, 0], ["Zn", "1b", 0, 0, 0.5], ["Zn", "2g", 0, 0, 0.2512], ["Al", "1c", 0.5, 0.5, 0], ["Al", "1d", 0.5, 0.5, 0.5], ["Al", "2h", 0.5, 0.5, 0.2486], ["Al", "4i", 0, 0.5, 0.1224], ["Al", "4i", 0, 0.5, 0.3754]]}}, "notes_on_the_results": {"notes": ["No moments survive from a start with parallel spins."]}, "run_times": {"relaxation_and_ground_state": ["The learned potential PET-MAD, first guess at the structure, which DFT may not use (16 atoms): 11 s on 4 vCPUs (AMD EPYC).", "r²SCAN single point, 2 runs (16 atoms): 12 s (243 k-points, light settings) and 15 s (32 k-points, spin-polarised) on 4 vCPUs (AMD EPYC).", "r²SCAN single point, 2 runs (16 atoms): 6 s (243 k-points, spin-polarised, light settings) and 10 s (864 k-points) on 16 vCPUs (AMD EPYC).", "r²SCAN relaxation, 2 runs (16 atoms, 5 steps): 9 s (196 k-points) and 20 s (864 k-points) on 16 vCPUs (AMD EPYC).", "r²SCAN single point with band energies (16 atoms, 196 k-points, bands at 111 k-points): 8 s on 16 vCPUs (AMD EPYC).", "Together these used 17 vCPU-minutes."]}}